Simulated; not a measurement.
{"formula": "Bi2SbAs", "space_group": "R-3m", "property": "electric field gradients and quadrupole couplings", "method": {"name": "r²SCAN+rVV10", "program": "dft", "known_error": "In our tests on 74 crystals, 83 quadrupole couplings of various elements lay typically 10% from the measured ones, and within 25% four times in five, though small ones can be far off."}, "notes": ["The gradients are for atoms at rest. Vzz is the tensor's principal value of largest size. A coupling is the size of eQVzz/h, for the isotope's tabulated quadrupole moment Q (Stone, IAEA, INDC(NDS)-0833, 2021, and for Bi arXiv:2503.19488). The gradients are calculated with harder PAW data than usual, which can change the gradients at elements other than Bi by about a tenth.", "Spin–orbit coupling is left out, which can move the gradients at and beside Bi and Sb. In our tests it moved some heavy elements' by next to nothing, and Bi's in Bi₂Se₃ by over half."], "caution": "Some of these results are doubtful; see the notes after them.", "values": {"sites": {"Bi": {"Vzz_1e21_V_per_m2": -0.06, "asymmetry": 0.0, "Vzz_axis": "along c", "isotope": "209Bi", "quadrupole_coupling_size_MHz": 0.592, "highest_NQR_line_MHz": 0.099}, "Sb": {"Vzz_1e21_V_per_m2": 2.08, "asymmetry": 0.0, "isotope": "121Sb", "quadrupole_coupling_size_MHz": 27.3, "highest_NQR_line_MHz": 8.19}, "As": {"Vzz_1e21_V_per_m2": -2.09, "asymmetry": 0.0, "isotope": "75As", "quadrupole_coupling_size_MHz": 15.7, "highest_NQR_line_MHz": 7.86}}}, "structure": {"cell": {"a": 4.344, "c": 21.266}, "sites": [["Bi", "6c", 0, 0, 0.2447], ["Sb", "3a", 0, 0, 0], ["As", "3b", 0, 0, 0.5]], "relaxed_in": "r²SCAN+rVV10", "starting_structure": "a calculated one from the Alexandria database"}, "ground_state": {"method": "r²SCAN+rVV10", "program": "dft", "energy_above_hull_meV_per_atom": 67, "magnetic_order": "none"}, "notes_on_the_results": {"notes": ["At Bi, a coarser mesh of k-points changes the gradient by 43%.", "By Löwdin's projections, Bi's p orbital along the axis of Vzz holds 0.92 electrons, and the two across it 0.92 each on average. These counts move charge from anions to cations, so they compare only between sites with like neighbours, and to about 0.03 electron. In our tests an imbalance of under 0.2 electron followed the gradient poorly.", "At Sb and As, a coarser mesh of k-points may change the gradient by up to a quarter, or by 0.04 × 10²¹ V/m² where it is small.", "The remaining notes are on the crystal's structure and ground state.", "The ground state's bands, in r²SCAN+rVV10, touch or overlap only slightly, and that functional can close a real gap."]}, "run_times": {"this_property": ["r²SCAN+rVV10 single point with electric field gradients, 2 runs (4 atoms, 800 eV cutoff): 15 s (4,000 k-points) and 26 s (8,788 k-points) on 16 vCPUs (AMD EPYC).", "r²SCAN+rVV10 single point (4 atoms, 2,048 k-points): 36 s on 4 vCPUs (Intel Xeon).", "Together these used 13 vCPU-minutes."]}}